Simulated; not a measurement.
{"formula": "CaTiV(PO4)3", "space_group": "Cc", "property": "magnetic ground state among collinear orders", "method": {"name": "r²SCAN+U (U = 1.4 eV on Ti and 1 eV on V)", "program": "dft", "known_error": "On oxides and halides with a U in our tests, it told rightly whether a magnet has a net moment or is an antiferromagnet in 158 of 184, missed measured ordered moments by 0.3 μB on average, and gave an order to 10 of 11 that really have none. Its competing phases and elements may have used one too. Put on one zero, their energies agreed within 0.13 meV per atom in nine of ten, but about one magnetic run in fifty ended in another state."}, "notes": ["The moments are spins alone, and a site's is that within a sphere whose radius is about 0.4 of its atom's shortest bond.", "The crystal's structure is within 0.1 Å of space group R3c.", "In our tests on oxides, the gap in r²SCAN with a U missed measured ones by 0.5 eV on average, and was about as often too wide as too narrow.", "With a U, an order of the d orbitals can distort a crystal far more than it really does."], "caution": "Some of these results are doubtful; see the notes after them.", "values": {"magnetic_order": "ferromagnetic", "kind_of_order_is_decided_in_this_method": false, "net_moment_μB_per_formula_unit": 2.0, "magnetisation_T": 0.1, "site_moments_μB": {"V": 1.51}, "list_of_orders": [{"order": "parallel spins", "energy_meV_per_magnetic_atom": 0}, {"order": "spins opposed in half of the V–V pairs at 6.14 Å", "energy_meV_per_magnetic_atom": 0.1}, {"order": "spins opposed in 1/3 of the V–V pairs at 6.14 Å", "energy_meV_per_magnetic_atom": 0.2}, {"order": "spins opposed in 2/3 of the V–V pairs at 6.14 Å", "energy_meV_per_magnetic_atom": 0.4}, {"order": "spins opposed in all of the V–V pairs at 6.14 Å", "energy_meV_per_magnetic_atom": 0.6}]}, "structure": {"cell": {"a": 14.826, "b": 8.589, "c": 8.78, "beta": 124.33}, "sites": [["Ca", "4a", 0, 0.2497, 0], ["Ti", "4a", 0.1497, 0.2501, 0.4466], ["V", "4a", 0.3581, 0.2494, 0.071], ["P", "4a", 0.1091, 0.1032, 0.7571], ["P", "4a", 0.2524, 0.4599, 0.2569], ["P", "4a", 0.3997, 0.1068, 0.7604], ["O", "4a", 0.0138, 0.1747, 0.755], ["O", "4a", 0.1008, 0.0763, 0.256], ["O", "4a", 0.1031, 0.1449, 0.5799], ["O", "4a", 0.166, 0.3583, 0.2564], ["O", "4a", 0.1869, 0.4379, 0.581], ["O", "4a", 0.2135, 0.159, 0.9293], ["O", "4a", 0.2923, 0.1668, 0.5848], ["O", "4a", 0.3185, 0.4448, 0.9296], ["O", "4a", 0.3316, 0.3513, 0.2485], ["O", "4a", 0.4077, 0.1463, 0.9353], ["O", "4a", 0.4102, 0.0695, 0.2564], ["O", "4a", 0.4921, 0.1859, 0.7567]], "relaxed_in": "r²SCAN+U (U = 1.4 eV on Ti and 1 eV on V)", "starting_structure": "a calculated one from the Materials Project"}, "ground_state": {"method": "r²SCAN+U", "program": "dft", "energy_above_hull_meV_per_atom": 0}, "notes_on_the_results": {"notes": ["By their coarse meshes of k-points, the list's energies can be several meV off.", "The lowest orders that were compared lie within 1 meV per magnetic atom of each other, so in this method the crystal would order only below about 10 K, if at all, unless other pairs of spins couple more strongly.", "The crystal's relaxation began in space group R3c with 36 atoms in the primitive cell, and didn't keep that symmetry.", "The magnetic order is undecided, since the lowest states are too close to rank with confidence. One of them has opposed spins and no net moment, and the values are for another.", "This is the lowest state found from ten collinear starts. The list's distances and energies, per V, are from rougher runs with fewer k-points, on the structure relaxed from parallel spins. With the full k-points, and relaxed only where that promised a gain, the best other state of short period lies 0.2 meV per V higher. An order that turns over less often, as with two layers up and two down, lies closer to parallel spins, at +0.1 meV per V with the full k-points, but isn't counted as the best other state. The gap depends on the order: in r²SCAN+U and on the same k-points, another state, with opposed spins and no net moment, has a gap that is 0.05 eV wider. The list leaves out the state without moments, which lies at +1773.", "The electrons with a U may settle in several states, and this is the lowest that a search found in this cell. The orbitals with a U have less symmetry than the starting structure, and the atoms were free to follow. A run that starts from free atoms' orbitals, with high parallel spins, ends instead in a metal. That lies 20 meV per atom above the lowest state that a search of the orbitals finds, with both on a starting guess that a learned potential had relaxed and DFT hadn't."]}}